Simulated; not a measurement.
{"formula": "Fe4O5", "space_group": "Cmc2_1", "property": "the elastic constants, and the bulk, shear and Young's moduli", "method": {"name": "small strains, starting from the crystal as relaxed in PBE+D3", "program": "our DFT code", "run_in": "PBE+D3", "as_run": ["Our DFT code strained the relaxed crystal, in PBE+D3."], "in_general": "The cell is strained slightly along each independent direction, its atoms are relaxed, and the elastic constants are read from the stresses, in the ground state's own method and magnetic order. The moduli are Hill's means for a dense polycrystal at 0 K. They say how a perfect crystal gives at first, and nothing of when it yields or breaks. Our DFT code, VASP or ABINIT gives the forces and stresses, and our own scripts fit the constants to them. Outside our DFT code they also relax the atoms, and they correct VASP's stress for its cutoff.", "caveats": ["The ground state's runs didn't search the filling of the open d or f shell, so a state of lower energy, perhaps with a gap, may have been missed."]}, "notes": ["Our DFT code strained the relaxed crystal, in PBE+D3."], "caution": "Some of these results are doubtful; see the notes after them.", "structure": {"cell": {"a": 2.854, "b": 9.946, "c": 12.652}, "sites": [["Fe", "4a", 0, 0.0034, 0], ["Fe", "4a", 0, 0.2342, 0.3659], ["Fe", "4a", 0, 0.249, 0.629], ["Fe", "4a", 0, 0.4909, 0.2465], ["O", "4a", 0, 0.1263, 0.1938], ["O", "4a", 0, 0.1546, 0.7837], ["O", "4a", 0, 0.3381, 0.4952], ["O", "4a", 0, 0.3988, 0.1008], ["O", "4a", 0, 0.4166, 0.8813]], "relaxed_in": "PBE+D3", "starting_structure": "a measured one from the Crystallography Open Database"}, "values": {"bulk_modulus_in_GPa": null, "shear_modulus_in_GPa": null, "Young's_modulus_in_GPa": null}, "notes_on_the_results": {"notes": ["Stiffness: a strain of about 2% moves atoms by up to 0.37 Å, too far for the stresses to be taken as linear in it, so there are no reliable elastic constants. The crystal is very soft along that motion, or unstable. Atoms of the site O5 move furthest, one of them roughly along a, under the strain ε₃ = +2%, ε₆ = +3% (x along a and y in the plane of a and b).", "A linear fit to the stresses all the same gives, in GPa, C₁₁ = 230, C₁₂ = 77.9, C₁₃ = 36.1, C₂₂ = 248, C₂₃ = 74.9, C₃₃ = 161, C₄₄ = 58.6, C₅₅ = 23.9, C₆₆ = 18.2 (atoms relaxed under strains of about 2%, x along a and y in the plane of a and b). Hill's mean of those gives a bulk modulus of 110 GPa and a shear modulus of 42.7 GPa. These numbers may be far off, and don't count as results."], "on_the_method": {"caveats": ["D3's coefficients change steeply with this crystal's size, which may have given it a false cell, energy, modulus or magnetic order."]}}, "run_times": {"this_calculation": ["Our DFT code, PBE+D3 relaxation in a fixed cell for the elastic constants, 3 runs (18 atoms, 2,000 k-points, spin-polarised): from 34 min (12 steps) to 59 min (23 steps) on 32 vCPUs, summing to 2.3 h.", "Our DFT code, PBE+D3 relaxation in a fixed cell for the elastic constants, 3 runs (18 atoms, 2,000 k-points, spin-polarised): from 49 min (9 steps) to 80 min (29 steps) on 16 vCPUs, summing to 3.2 h.", "Our DFT code, PBE+D3 relaxation in a fixed cell for the elastic constants, unconverged (18 atoms, 2,000 k-points, spin-polarised, 30 steps): 1.8 h on 32 vCPUs (AMD EPYC).", "Our DFT code, PBE+D3 single point for the elastic constants (18 atoms, 2,000 k-points, spin-polarised): 13 min on 32 vCPUs (Intel Xeon).", "Together these used 189 vCPU-hours."]}}